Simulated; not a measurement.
{"formula": "HoCoO3", "space_group": "Pnma", "property": "the gap's shift by zero-point motion and by warming, and its slope", "method": {"name": "the gap with temperature, starting from the crystal as relaxed in r²SCAN+U (U = 2.3 eV on Co)", "program": "VASP 6.6.1; our DFT code; the learned potential PET-OMat", "settings": {"functional": "r2SCAN"}, "run_in": "r²SCAN", "in_general": "Second-order perturbation theory (Allen, Heine and Cardona, non-adiabatic) shifts the ground state's band edges by PBEsol's or r²SCAN's harmonic phonons, corrected for long polar waves. Thermal expansion comes from a learned potential, which relaxes the crystal itself, and its effect from the ground state's method. Anharmonicity, spin–orbit coupling and excitons are omitted. PBE's zero-point shifts mostly lie within 25% of measured ones (Miglio and others, 2020), and slopes are usually too gentle. A run that names no functional takes r²SCAN where the tool allows that for the crystal, and otherwise PBEsol. In our tests on 15 crystals, r²SCAN's zero-point shifts were 40% over measured ones at the median. PBEsol's shifts are ABINIT's or Quantum ESPRESSO 7.5's, with our own pseudopotentials. r²SCAN's are VASP's, from displaced supercells. Our scripts join the sums and work out α, the expansion, supercells' force constants and, outside ABINIT, the longest waves.", "caveats": ["Our PAW files hold the 4f electrons of Ho in the core, as those of a trivalent ion, so its 4f moments and levels are left out unless a method treats that shell by name."]}, "structure": {"cell": {"a": 5.403, "b": 7.334, "c": 5.105}, "sites": [["Ho", "4c", 0.0714, 0.25, 0.4805], ["Co", "4a", 0, 0, 0], ["O", "4c", 0.4725, 0.25, 0.6], ["O", "8d", 0.1991, 0.5503, 0.6935]], "relaxed_in": "r²SCAN+U (U = 2.3 eV on Co)", "starting_structure": "a measured one from the Crystallography Open Database"}, "values": {"zero-point_shift_of_the_gap_with_r²SCAN's_phonons_in_meV": null, "shift_of_the_gap_at_300_K_from_the_static_crystal's_with_r²SCAN's_phonons_in_meV": null, "change_of_the_gap_with_temperature_near_300_K_with_r²SCAN's_phonons_in_meV/K": null, "change_of_the_gap_with_temperature_near_300_K_at_a_fixed_lattice_with_r²SCAN's_phonons_in_meV/K": null, "zero-point_shift_of_the_gap_at_a_fixed_lattice_with_r²SCAN's_phonons_in_meV": null, "shift_of_the_gap_at_300_K_at_a_fixed_lattice_with_r²SCAN's_phonons_in_meV": null, "band_gap_at_300_K_with_r²SCAN's_phonons_in_eV": null, "Fröhlich_coupling_α_of_the_more_strongly_coupled_carrier_with_r²SCAN's_phonons": null}, "notes_on_the_results": {"notes": ["The gap with temperature, by the non-adiabatic theory of Allen, Heine and Cardona in VASP, with r²SCAN's electrons and harmonic phonons in the ground state's own cell: no result. Its electrons didn't reach self-consistency in r²SCAN."]}, "run_times": {"this_calculation": ["Our DFT code, r²SCAN single point (20 atoms, 72 k-points): 20 s on 4 vCPUs (Intel Xeon).", "Our DFT code, r²SCAN DFPT permittivity and Born charges with their ground state (20 atoms, 72 k-points, 288-point k-mesh for the field's response in a reduced basis): 1.7 min on 16 vCPUs (AMD EPYC).", "The learned potential PET-OMat, relaxation, and quasi-harmonic phonons in supercells (20-atom unit cell): 3.0 min on 4 vCPUs (Intel Xeon).", "Our DFT code, r²SCAN+U single point, 4 runs (20 atoms, 200 k-points): 18 to 25 s each on 4 vCPUs (AMD EPYC), summing to 81 s.", "Our DFT code, r²SCAN+U single point with band energies, 4 runs (20 atoms, 200 k-points, bands at 44 k-points): 9 to 26 s each on 16 vCPUs, summing to 60 s."]}}